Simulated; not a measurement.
{"material": "amorphous SiO₂/largely crystalline HfO₂ with an oxide layer of 50% B and 50% Lu", "family": "dipole layers between amorphous silica and largely crystalline hafnia", "design": {"dopant": "B", "codopant": "Lu", "share": 50}, "added_cations_1e14_per_cm2": {"B": 3.63, "Lu": 3.63}, "method": "Learned potentials made this structure. NEP89 quenched the two films, and PET-MAD relaxed them, and then, with every mass set to 25 u, melted the middle of the stack at 5000 K, held it at 3200 K for 4.5 ps, cooled it to 1400 K in 9 ps and then to 100 K, and relaxed it. r²SCAN at 500 eV (PAW, Γ point, dipole correction) then relaxed it for up to 12 steps, towards 0.12 eV/Å. Atoms tagged 0 stayed where the potentials put them, and those tagged 2 moved as one body. The undoped stacks' and crystalline oxides' values were calculated beforehand in the DFT code, with the same PAW files. A threshold shift is the vacuum step of a blank, which is the same stack with a layer of HfO₂, less this stack's.", "check_against_measurements": "This method missed its check: for six elements, differences between mean shifts were 0.32 V off, where 0.25 was allowed and predicting no change gives 0.44. That supports a large change's direction, and not its size. The other quantities are unchecked. No measured shift was compared for B. No measured shift was compared for Lu.", "limits": "There is no silicon channel, gate metal or fixed charge, and the layer was put at the interface by hand. The potentials have no explicit long-range electrostatics. PET-MAD's energies favour large dipoles more than r²SCAN's do, so it probably exaggerates differences between layers. The slab's free faces can set its gap. The melt's height is fixed by an assumed volume for each oxide, which the added thickness mostly repeats.", "note": "This is one small glass. Its step scatters from glass to glass by 0.6 to 1.2 V, depending on the layer, so only the mean of many is a prediction. A state's shares are as the DFT code divides it among the atoms, and another division would give other shares.", "zero_of_the_shifts": "The blank only adds HfO₂ to HfO₂, which should shift nothing, yet its vacuum step lies 0.26 ± 0.05 V from that of the stack with no layer, for an unknown cause. So the zero of these shifts is unsure by about that much, and those from the blank were mostly more negative than the measured ones. This layer's mean shift is negative from the blank and positive from the stack with no layer, so the calculation doesn't show which way it moves a threshold.", "threshold_shift_of_all_cells_V": {"mean": -0.141, "standard_error": 0.079, "cells": 125, "mean_from_the_stack_with_no_layer": 0.133}, "r2SCAN": {"vacuum_step_hafnia_less_silica_eV": -1.673, "slab_gap_eV": 3.777, "highest_filled_state_shares": {"Si": 0.03, "O": 0.93, "Hf": 0.0, "B": 0.0, "Lu": 0.04}, "lowest_empty_state_shares": {"Si": 0.0, "O": 0.4, "Hf": 0.6, "B": 0.0, "Lu": 0.0}, "threshold_shift_V": 0.711, "largest_force_left_eV_per_angstrom": 0.521, "dopants": {"B": {"effective_coordination_number": 2.98, "oxygen_bond_angstrom": 1.369, "share_of_its_oxygens_on_Si": 0.27, "share_of_its_oxygens_on_Hf": 0.45}, "Lu": {"effective_coordination_number": 5.5, "oxygen_bond_angstrom": 2.226, "share_of_its_oxygens_on_Si": 0.43, "share_of_its_oxygens_on_Hf": 0.62}}, "Si_O_Si_bridges": 41, "oxygens_on_one_Si": 14, "O_O_bonds": 0}, "structure_from_the_learned_potentials": {"cell_angstrom": [10.5, 10.5, 29.0], "elements": "Si O Si O O Si Si O Si O O O O Si O Si O O O O Si O Si O O Si Si Si O O O O Si O O Si O O O Si O O O Si O Si O O O O O O O Si Si O O O O O O O Si Si Si O Si O O Si O O Hf Hf Hf Hf Hf O O O Hf Hf O Hf Hf O O O O O O Hf O O O O O O Hf Hf O Hf O O O O O O Hf O O O Hf O Hf O Hf Hf O O O O O Hf O Hf O O O O O Hf Hf O Hf Hf O O O O O O O O B Lu O O O O O O Lu O B Lu O Lu O B B O O O", "tags": "11110010100100000000010111100001010100101010001010110011000111111111001122212222211122112112121211111212111212122212112122121212122112212111212211111111111111111111", "positions_angstrom": [[7.625, 4.949, 9.098], [4.794, 1.481, 12.385], [0.729, 2.071, 11.679], [6.628, 2.421, 14.825], [0.617, 8.298, 5.801], [5.634, 7.336, 8.481], [6.665, 3.589, 15.994], [6.863, 6.361, 8.931], [0.472, 1.782, 16.484], [8.092, 10.269, 7.877], [0.619, 5.64, 5.936], [4.826, 7.923, 9.767], [3.835, 1.949, 5.31], [0.667, 4.243, 6.767], [4.625, 6.351, 7.655], [8.202, 0.136, 6.283], [4.425, 3.103, 7.552], [7.179, 9.641, 5.471], [0.771, 4.534, 8.365], [8.822, 2.155, 8.511], [4.677, 1.736, 8.39], [7.138, 4.405, 10.542], [8.435, 2.931, 7.144], [2.213, 8.754, 9.683], [5.81, 3.149, 17.35], [1.594, 6.611, 11.919], [3.734, 1.043, 11.262], [1.352, 7.004, 6.397], [7.817, 1.752, 6.16], [5.42, 7.312, 5.309], [9.778, 3.491, 6.444], [10.076, 8.214, 9.797], [3.579, 0.453, 5.953], [8.484, 4.269, 12.849], [2.006, 3.444, 6.334], [3.528, 8.481, 10.563], [9.753, 10.49, 5.802], [1.272, 7.04, 8.03], [3.049, 7.34, 11.661], [5.799, 8.831, 5.875], [3.862, 9.918, 11.203], [2.869, 7.014, 5.848], [9.35, 7.795, 15.922], [7.788, 0.97, 8.926], [6.238, 1.427, 8.714], [0.658, 9.84, 6.298], [6.285, 5.803, 12.571], [2.009, 0.063, 5.744], [9.21, 5.124, 9.402], [0.725, 9.852, 7.908], [7.902, 0.512, 10.435], [8.225, 3.879, 16.028], [3.978, 0.544, 7.532], [3.627, 3.347, 6.156], [9.536, 7.865, 11.332], [2.226, 1.524, 11.654], [5.976, 8.555, 7.468], [4.214, 4.76, 5.557], [7.401, 4.099, 7.667], [8.084, 6.615, 17.559], [0.413, 7.668, 12.195], [3.96, 1.766, 9.833], [7.634, 5.246, 11.906], [0.188, 4.633, 9.829], [8.697, 0.262, 11.809], [5.702, 4.829, 15.513], [0.883, 8.459, 8.845], [8.561, 6.59, 11.485], [4.566, 9.791, 5.393], [4.319, 6.324, 6.053], [10.207, 0.837, 11.608], [1.08, 5.686, 10.69], [6.826, 4.4, 22.159], [9.414, 2.647, 23.258], [4.164, 9.65, 23.25], [8.018, 6.125, 19.523], [9.416, 9.647, 23.255], [8.267, 0.901, 23.683], [5.417, 6.148, 21.675], [2.696, 6.149, 21.87], [1.58, 4.4, 22.162], [0.721, 6.125, 19.316], [6.754, 4.568, 20.087], [9.726, 2.643, 19.624], [9.413, 6.146, 23.257], [5.458, 4.403, 23.634], [6.819, 7.98, 19.936], [5.289, 6.145, 18.094], [0.207, 7.902, 23.624], [1.425, 4.219, 20.069], [4.276, 1.416, 19.119], [1.58, 7.901, 22.154], [9.317, 7.703, 19.818], [8.266, 4.4, 23.686], [9.624, 1.072, 15.868], [0.207, 4.396, 23.631], [7.984, 2.577, 18.871], [1.638, 1.141, 20.113], [9.001, 9.689, 16.335], [3.568, 0.753, 17.017], [0.389, 2.368, 18.01], [6.829, 7.895, 22.156], [1.802, 5.713, 13.232], [2.693, 2.652, 21.874], [7.312, 9.871, 15.119], [2.712, 9.968, 18.508], [4.095, 8.046, 19.942], [0.169, 2.642, 21.676], [0.985, 9.793, 19.433], [7.948, 6.146, 21.864], [10.478, 6.421, 17.514], [5.414, 2.658, 21.674], [6.83, 0.9, 22.156], [2.693, 9.651, 21.862], [8.387, 9.522, 19.606], [5.456, 0.902, 23.623], [2.647, 2.772, 19.308], [4.655, 9.903, 19.618], [8.267, 7.893, 23.683], [9.51, 4.827, 19.584], [7.942, 2.652, 21.869], [3.017, 7.904, 23.681], [6.576, 0.617, 20.03], [4.164, 2.652, 23.26], [1.418, 7.908, 20.062], [1.578, 0.9, 22.156], [9.534, 0.622, 19.944], [3.016, 0.898, 23.681], [4.246, 3.978, 19.532], [0.166, 9.651, 21.67], [5.457, 7.9, 23.627], [5.862, 0.781, 13.881], [6.068, 2.677, 19.354], [3.016, 4.403, 23.691], [4.165, 6.151, 23.26], [4.223, 6.137, 19.743], [5.416, 9.646, 21.667], [3.318, 5.738, 15.073], [3.009, 2.784, 17.339], [5.049, 9.722, 17.698], [0.172, 6.145, 21.677], [0.522, 3.094, 15.467], [0.207, 0.895, 23.63], [7.94, 9.647, 21.873], [6.455, 8.903, 14.65], [8.774, 2.796, 14.273], [2.436, 3.702, 14.242], [6.245, 7.734, 15.359], [0.486, 2.655, 13.219], [2.627, 5.866, 18.522], [7.665, 9.544, 17.772], [5.699, 9.197, 13.577], [5.22, 6.364, 14.137], [10.19, 9.589, 17.991], [9.34, 6.902, 16.96], [4.035, 4.678, 16.982], [8.795, 9.154, 11.984], [6.208, 7.955, 17.468], [7.946, 1.013, 13.021], [2.516, 5.091, 14.206], [1.211, 3.13, 14.284], [4.512, 0.723, 15.327], [1.689, 0.753, 16.278], [0.323, 3.218, 10.627]]}, "structure_after_r2SCAN": {"cell_angstrom": [10.5, 10.5, 29.0], "elements": "Si O Si O O Si Si O Si O O O O Si O Si O O O O Si O Si O O Si Si Si O O O O Si O O Si O O O Si O O O Si O Si O O O O O O O Si Si O O O O O O O Si Si Si O Si O O Si O O Hf Hf Hf Hf Hf O O O Hf Hf O Hf Hf O O O O O O Hf O O O O O O Hf Hf O Hf O O O O O O Hf O O O Hf O Hf O Hf Hf O O O O O Hf O Hf O O O O O Hf Hf O Hf Hf O O O O O O O O B Lu O O O O O O Lu O B Lu O Lu O B B O O O", "tags": "11110010100100000000010111100001010100101010001010110011000111111111001122212222211122112112121211111212111212122212112122121212122112212111212211111111111111111111", "positions_angstrom": [[7.64, 4.964, 9.095], [4.724, 1.518, 12.355], [0.718, 2.248, 11.77], [6.39, 2.441, 14.743], [0.617, 8.298, 5.801], [5.634, 7.336, 8.481], [6.293, 3.698, 15.824], [6.863, 6.361, 8.931], [0.187, 1.747, 16.475], [8.092, 10.269, 7.877], [0.619, 5.64, 5.936], [4.845, 7.955, 9.767], [3.835, 1.949, 5.31], [0.667, 4.243, 6.767], [4.625, 6.351, 7.655], [8.202, 0.136, 6.283], [4.425, 3.103, 7.552], [7.179, 9.641, 5.471], [0.771, 4.534, 8.365], [8.822, 2.155, 8.511], [4.677, 1.736, 8.39], [7.194, 4.45, 10.564], [8.435, 2.931, 7.144], [2.22, 8.715, 9.691], [5.438, 3.237, 17.18], [1.62, 6.668, 11.851], [3.665, 1.088, 11.236], [1.352, 7.004, 6.397], [7.817, 1.752, 6.16], [5.42, 7.312, 5.309], [9.778, 3.491, 6.444], [10.083, 8.274, 9.807], [3.579, 0.453, 5.953], [8.514, 4.31, 12.844], [2.006, 3.444, 6.334], [3.549, 8.51, 10.559], [9.753, 10.49, 5.802], [1.272, 7.04, 8.03], [3.114, 7.364, 11.69], [5.799, 8.831, 5.875], [3.818, 9.962, 11.183], [2.869, 7.014, 5.848], [9.028, 7.776, 15.88], [7.788, 0.97, 8.926], [6.238, 1.427, 8.714], [0.658, 9.84, 6.298], [6.361, 5.92, 12.586], [2.009, 0.063, 5.744], [9.22, 5.212, 9.358], [0.725, 9.852, 7.908], [7.945, 0.532, 10.438], [7.844, 4.048, 15.903], [3.978, 0.544, 7.532], [3.627, 3.347, 6.156], [9.584, 7.941, 11.356], [2.156, 1.564, 11.61], [5.976, 8.555, 7.468], [4.214, 4.76, 5.557], [7.401, 4.099, 7.667], [7.722, 6.568, 17.485], [0.491, 7.76, 12.192], [3.934, 1.794, 9.813], [7.684, 5.318, 11.921], [0.19, 4.726, 9.815], [8.668, 0.342, 11.861], [5.274, 4.842, 15.233], [0.887, 8.458, 8.843], [8.643, 6.644, 11.51], [4.566, 9.791, 5.393], [4.319, 6.324, 6.053], [10.116, 1.079, 11.824], [1.086, 5.839, 10.581], [6.525, 4.347, 22.05], [9.112, 2.594, 23.149], [3.862, 9.596, 23.141], [7.708, 6.004, 19.413], [9.114, 9.593, 23.146], [7.965, 0.847, 23.574], [5.116, 6.094, 21.566], [2.394, 6.096, 21.761], [1.278, 4.347, 22.053], [0.349, 6.083, 19.191], [6.465, 4.488, 19.988], [9.317, 2.554, 19.537], [9.111, 6.092, 23.148], [5.156, 4.349, 23.525], [6.701, 7.878, 19.901], [4.957, 5.998, 17.989], [-0.094, 7.849, 23.515], [1.152, 4.25, 19.978], [3.936, 1.466, 18.941], [1.278, 7.847, 22.045], [9.191, 7.484, 19.656], [7.964, 4.347, 23.577], [9.321, 1.048, 15.916], [-0.095, 4.342, 23.522], [7.632, 2.534, 18.68], [1.42, 1.05, 20.007], [8.697, 9.652, 16.333], [3.334, 0.815, 16.875], [0.127, 2.301, 18.015], [6.527, 7.842, 22.046], [1.777, 5.596, 13.034], [2.391, 2.599, 21.765], [7.022, 9.899, 15.137], [2.504, 9.932, 18.293], [4.125, 8.048, 19.492], [-0.133, 2.589, 21.567], [0.88, 9.712, 19.284], [7.646, 6.092, 21.755], [10.103, 6.252, 17.365], [5.112, 2.605, 21.565], [6.528, 0.846, 22.047], [2.391, 9.597, 21.753], [8.291, 9.326, 19.56], [5.154, 0.848, 23.514], [2.302, 2.782, 19.185], [4.428, 10.027, 19.495], [7.965, 7.839, 23.574], [9.208, 4.728, 19.51], [7.641, 2.598, 21.76], [2.715, 7.85, 23.572], [6.173, 0.676, 19.949], [3.862, 2.598, 23.151], [1.279, 7.83, 19.948], [1.276, 0.846, 22.047], [9.166, 0.587, 19.898], [2.715, 0.845, 23.572], [3.903, 3.972, 19.521], [-0.136, 9.598, 21.561], [5.156, 7.847, 23.518], [5.722, 0.756, 13.855], [5.718, 2.7, 19.182], [2.714, 4.35, 23.582], [3.863, 6.097, 23.151], [3.803, 6.094, 19.576], [5.114, 9.592, 21.558], [3.098, 6.261, 14.934], [2.692, 2.825, 17.226], [4.896, 9.897, 17.597], [-0.129, 6.092, 21.568], [0.158, 3.088, 15.499], [-0.095, 0.842, 23.521], [7.638, 9.594, 21.764], [6.186, 8.882, 14.739], [8.56, 2.848, 14.304], [2.144, 4.149, 14.809], [5.983, 7.745, 15.474], [0.658, 2.949, 13.257], [2.277, 5.843, 18.314], [7.43, 9.412, 17.799], [5.468, 9.054, 13.602], [5.034, 6.65, 13.899], [9.955, 9.517, 17.976], [8.97, 6.813, 16.861], [3.622, 4.752, 16.709], [8.874, 9.241, 12.021], [5.794, 7.926, 17.595], [7.796, 0.999, 13.047], [2.327, 5.414, 14.246], [1.043, 3.377, 14.482], [4.262, 0.74, 15.184], [1.428, 0.779, 16.176], [0.308, 3.358, 10.679]]}, "run_times": ["melt and quench of 2 cells with the learned potential PET-MAD, 64 runs (164 atoms): 3,859 to 5,714 s each on 4 vCPUs (AMD EPYC, Intel Xeon).", "r²SCAN relaxation, 127 runs (164 atoms): 118 to 786 s each on 16 vCPUs (AMD EPYC, Intel Xeon).", "HSE06 single point, 4 runs (164 atoms): 453 to 815 s each on 16 vCPUs (AMD EPYC, Intel Xeon)."]}